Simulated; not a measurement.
{"material": "amorphous SiO₂/largely crystalline HfO₂ with an oxide layer of 50% Mg and 50% Sr, at 10.9×10¹⁴ cations/cm²", "family": "thinner and thicker dipole layers between amorphous silica and largely crystalline hafnia", "design": {"dopant": "Mg", "codopant": "Sr", "share": 50, "cations": 12}, "added_cations_1e14_per_cm2": {"Mg": 5.44, "Sr": 5.44}, "method": "Learned potentials made this structure. NEP89 quenched the two films, and PET-MAD relaxed them, and then, with every mass set to 25 u, melted the middle of the stack at 5000 K, held it at 3200 K for 4.5 ps, cooled it to 1400 K in 9 ps and then to 100 K, and relaxed it. r²SCAN at 500 eV (PAW, Γ point, dipole correction) then relaxed it for up to 12 steps, towards 0.12 eV/Å. Atoms tagged 0 stayed where the potentials put them, and those tagged 2 moved as one body. The undoped stacks' and crystalline oxides' values were calculated beforehand in the DFT code, with the same PAW files. A threshold shift is the vacuum step of a blank, which is the same stack with a layer of HfO₂, less this stack's. The blank's layer has as many cations as this one. What HSE06 adds to the blank is taken from a blank with eight. No cell was tested for whether bonds still join the silica to the hafnia.", "check_against_measurements": "At this dose the method failed its check. With La, Al and Y, mean shifts from the blank were 0.37 V off, where predicting no shift gives 0.29, though the three came out in the measured order. From the stack with no layer, which wasn't the check's zero, they were 0.20 V off. The measured values were interpolated or scaled from other doses, and the other elements and quantities are unchecked at this one. Measured with Mg alone, in other stacks: −0.2 V (Ritzenthaler et al., ICICDT 2015) and −0.5 V (Sato et al., VLSI Symposium 2008), both at unknown doses. Measured with Sr alone, in other stacks: the most negative of five caps of unknown dose (Kirsch et al., Applied Physics Letters, 2008), whose shifts were 0.25 to 0.6 V in size (Sivasubramani et al., VLSI Symposium 2007).", "limits": "There is no silicon channel, gate metal or fixed charge, and the layer was put at the interface by hand. The potentials have no explicit long-range electrostatics. PET-MAD's energies favour large dipoles more than r²SCAN's do, so it probably exaggerates differences between layers. The slab's free faces can set its gap. The melt's height is fixed by an assumed volume for each oxide, which the added thickness mostly repeats.", "note": "This is one small glass. Its step scatters from glass to glass by 0.6 to 1.2 V, depending on the layer, so only the mean of many is a prediction. A state's shares are as the DFT code divides it among the atoms, and another division would give other shares.", "zero_of_the_shifts": "The blank only adds HfO₂ to HfO₂, which should shift nothing, yet its vacuum step lies 0.41 ± 0.05 V from that of the stack with no layer, for an unknown cause. So the zero of these shifts is unsure by about that much, and those from the blank were mostly more negative than the measured ones.", "threshold_shift_of_all_cells_V": {"mean": -1.234, "standard_error": 0.091, "cells": 128, "mean_from_the_stack_with_no_layer": -0.824}, "r2SCAN": {"vacuum_step_hafnia_less_silica_eV": -0.779, "slab_gap_eV": 3.549, "highest_filled_state_shares": {"O": 0.93, "Si": 0.0, "Hf": 0.02, "Sr": 0.04, "Mg": 0.02}, "lowest_empty_state_shares": {"O": 0.39, "Si": 0.0, "Hf": 0.61, "Sr": 0.0, "Mg": 0.0}, "threshold_shift_V": -0.965, "largest_force_left_eV_per_angstrom": 0.1, "dopants": {"Mg": {"effective_coordination_number": 4.24, "oxygen_bond_angstrom": 2.034, "share_of_its_oxygens_on_Si": 0.5, "share_of_its_oxygens_on_Hf": 0.4}, "Sr": {"effective_coordination_number": 4.57, "oxygen_bond_angstrom": 2.502, "share_of_its_oxygens_on_Si": 0.58, "share_of_its_oxygens_on_Hf": 0.46}}, "Si_O_Si_bridges": 41, "oxygens_on_one_Si": 14, "O_O_bonds": 0}, "structure_from_the_learned_potentials": {"cell_angstrom": [10.5, 10.5, 29.0], "elements": "O O O O Si O O Si Si Si O O Si O O O O Si Si O O O O O Si Si O Si O O O O O Si Si Si O Si Si Si Si O O O O O O Si O O O O O O O O O O Si Si Si O O Si O O Si O O O Si O O O O O Hf O O Hf O O O O Hf O O O O O O O Hf O Hf O Hf O O Hf O O Hf Hf Hf Hf O Hf Hf O O Hf O O Hf O O O O O O Hf Hf O Hf O O O O O Hf Hf Hf O O Hf O Hf O O Hf O O O Sr Sr O Mg Sr O O O Mg Sr Mg Sr Sr O Mg Mg Mg O O O O O O O", "tags": "101101000001100010010001011001010111111110001101100101011110111010010001211112222122122111112211122211121112211212122121211121121212222212211222111111111111111111111111", "positions_angstrom": [[2.516, 6.906, 9.971], [8.428, 9.501, 7.155], [1.184, 2.671, 9.385], [0.809, 6.183, 13.091], [6.46, 1.243, 5.679], [6.696, 9.342, 11.558], [7.334, 5.438, 5.396], [0.918, 10.482, 6.193], [5.293, 10.36, 7.924], [8.407, 6.592, 5.854], [3.147, 2.494, 5.762], [9.082, 4.998, 12.242], [6.552, 7.889, 10.861], [2.041, 4.934, 5.732], [6.105, 4.55, 7.646], [6.341, 0.931, 7.271], [5.179, 10.429, 9.544], [0.314, 2.493, 8.006], [7.405, 8.448, 7.851], [1.304, 1.236, 11.586], [0.814, 1.424, 6.916], [8.409, 8.034, 5.024], [5.873, 8.886, 7.462], [4.654, 5.368, 9.708], [0.693, 5.272, 6.6], [6.362, 0.178, 10.659], [6.242, 1.338, 11.727], [3.574, 0.929, 5.807], [9.287, 2.164, 8.399], [5.569, 3.0, 9.567], [3.861, 0.274, 7.283], [2.9, 9.616, 12.395], [2.281, 0.068, 5.295], [0.68, 9.437, 9.005], [3.036, 10.063, 14.013], [0.157, 5.22, 11.981], [6.807, 4.067, 11.982], [1.048, 6.634, 9.384], [8.996, 1.162, 9.687], [7.518, 5.36, 12.686], [1.58, 10.149, 11.528], [7.872, 6.982, 7.346], [10.147, 10.115, 5.245], [5.003, 0.852, 5.009], [4.971, 7.651, 10.669], [0.142, 7.968, 9.378], [0.218, 3.897, 7.265], [5.611, 9.738, 15.693], [3.179, 3.12, 11.236], [9.927, 5.966, 5.829], [1.153, 6.205, 7.828], [1.942, 9.771, 9.964], [7.592, 0.254, 5.019], [0.407, 9.297, 12.231], [3.555, 4.084, 7.773], [7.602, 0.392, 9.616], [3.555, 5.95, 12.18], [7.205, 6.694, 11.745], [1.672, 2.682, 10.969], [6.264, 4.364, 6.014], [3.909, 6.42, 10.7], [10.113, 0.036, 9.472], [0.234, 5.615, 10.367], [4.898, 4.13, 8.686], [8.978, 2.199, 10.892], [6.743, 2.852, 5.564], [3.355, 4.049, 6.147], [0.902, 3.753, 12.01], [0.94, 9.397, 7.397], [4.732, 4.597, 5.459], [8.635, 9.6, 5.546], [7.363, 8.08, 9.446], [4.52, 9.558, 22.176], [8.189, 9.346, 18.182], [2.901, 9.28, 18.126], [8.469, 4.276, 20.28], [9.609, 4.078, 18.345], [7.289, 0.812, 23.935], [1.992, 9.556, 21.969], [0.749, 2.559, 23.558], [7.289, 7.814, 23.947], [0.166, 7.861, 16.824], [7.289, 4.307, 23.941], [4.846, 4.312, 23.984], [3.664, 2.495, 15.277], [4.846, 7.806, 23.986], [4.525, 2.561, 22.17], [5.455, 0.688, 16.468], [0.066, 2.27, 18.878], [0.778, 4.643, 19.406], [2.792, 0.956, 16.605], [2.772, 0.82, 20.075], [5.994, 2.559, 23.564], [9.768, 9.558, 22.178], [4.553, 4.27, 18.441], [8.658, 6.127, 18.29], [7.102, 2.647, 19.824], [4.847, 0.811, 23.986], [7.24, 6.067, 21.986], [5.993, 9.558, 23.567], [5.965, 4.414, 19.942], [3.266, 7.821, 20.317], [1.866, 9.405, 19.835], [0.744, 6.059, 23.56], [1.775, 2.737, 19.776], [4.065, 0.831, 18.12], [8.016, 0.814, 20.247], [3.406, 7.809, 22.455], [5.989, 6.06, 23.567], [5.827, 6.09, 18.057], [0.206, 9.886, 18.932], [8.653, 7.81, 22.469], [8.05, 2.759, 18.028], [7.239, 9.56, 21.982], [7.168, 6.06, 19.756], [4.523, 6.061, 22.167], [10.102, 4.313, 23.989], [0.75, 7.565, 19.801], [2.042, 7.812, 23.933], [5.356, 2.209, 18.975], [9.769, 6.062, 22.174], [2.083, 6.068, 19.882], [7.089, 9.469, 19.844], [2.331, 3.882, 14.853], [3.409, 4.31, 22.452], [4.575, 9.825, 14.425], [4.663, 3.032, 13.671], [1.996, 2.561, 21.969], [8.449, 7.831, 20.353], [2.043, 4.306, 23.926], [4.56, 7.853, 18.491], [3.411, 0.809, 22.453], [8.657, 4.311, 22.467], [10.102, 0.81, 23.987], [9.772, 2.563, 22.175], [0.748, 9.556, 23.559], [5.166, 8.45, 16.656], [8.66, 0.81, 22.464], [2.042, 0.807, 23.923], [5.289, 9.877, 19.027], [9.721, 8.032, 18.522], [1.993, 6.065, 21.974], [10.1, 7.807, 23.991], [7.245, 2.565, 21.98], [9.071, 10.086, 14.242], [7.087, 3.073, 15.622], [7.07, 9.304, 15.186], [1.639, 7.933, 12.993], [7.173, 7.012, 16.136], [2.55, 1.09, 14.106], [7.336, 5.489, 14.258], [10.249, 0.378, 16.228], [1.374, 9.753, 16.543], [1.222, 5.932, 15.788], [5.107, 2.904, 11.6], [7.878, 4.163, 9.692], [0.321, 2.362, 15.018], [2.057, 8.938, 14.731], [9.521, 0.711, 18.048], [7.81, 2.338, 12.417], [3.079, 4.244, 12.989], [3.247, 6.077, 18.228], [5.965, 7.696, 19.972], [2.986, 2.867, 18.272], [8.551, 1.933, 14.105], [4.875, 3.623, 16.576], [3.199, 4.331, 20.355], [10.111, 4.277, 16.485]]}, "structure_after_r2SCAN": {"cell_angstrom": [10.5, 10.5, 29.0], "elements": "O O O O Si O O Si Si Si O O Si O O O O Si Si O O O O O Si Si O Si O O O O O Si Si Si O Si Si Si Si O O O O O O Si O O O O O O O O O O Si Si Si O O Si O O Si O O O Si O O O O O Hf O O Hf O O O O Hf O O O O O O O Hf O Hf O Hf O O Hf O O Hf Hf Hf Hf O Hf Hf O O Hf O O Hf O O O O O O Hf Hf O Hf O O O O O Hf Hf Hf O O Hf O Hf O O Hf O O O Sr Sr O Mg Sr O O O Mg Sr Mg Sr Sr O Mg Mg Mg O O O O O O O", "tags": "101101000001100010010001011001010111111110001101100101011110111010010001211112222122122111112211122211121112211212122121211121121212222212211222111111111111111111111111", "positions_angstrom": [[2.595, 6.99, 9.85], [8.428, 9.501, 7.155], [1.196, 2.681, 9.357], [0.925, 6.173, 13.0], [6.46, 1.243, 5.679], [6.731, 9.343, 11.536], [7.334, 5.438, 5.396], [0.918, 10.482, 6.193], [5.293, 10.36, 7.924], [8.407, 6.592, 5.854], [3.147, 2.494, 5.762], [9.133, 5.091, 12.104], [6.603, 7.908, 10.818], [2.041, 4.934, 5.732], [6.105, 4.55, 7.646], [6.341, 0.931, 7.271], [5.173, 10.424, 9.536], [0.314, 2.493, 8.006], [7.405, 8.448, 7.851], [1.42, 1.233, 11.514], [0.814, 1.424, 6.916], [8.409, 8.034, 5.024], [5.873, 8.886, 7.462], [4.681, 5.344, 9.748], [0.693, 5.272, 6.6], [6.357, 0.164, 10.642], [6.201, 1.331, 11.689], [3.574, 0.929, 5.807], [9.287, 2.164, 8.399], [5.567, 2.963, 9.508], [3.861, 0.274, 7.283], [3.188, 9.691, 12.149], [2.281, 0.068, 5.295], [0.704, 9.443, 8.996], [3.337, 10.122, 13.768], [0.22, 5.223, 11.921], [6.894, 4.037, 11.816], [1.104, 6.661, 9.36], [9.008, 1.14, 9.672], [7.56, 5.321, 12.556], [1.788, 10.158, 11.41], [7.872, 6.982, 7.346], [10.147, 10.115, 5.245], [5.003, 0.852, 5.009], [5.04, 7.709, 10.502], [0.181, 7.977, 9.406], [0.218, 3.897, 7.265], [5.926, 9.772, 15.384], [3.173, 3.275, 11.136], [9.927, 5.966, 5.829], [1.153, 6.205, 7.828], [2.032, 9.828, 9.821], [7.592, 0.254, 5.019], [0.696, 9.225, 12.127], [3.555, 4.084, 7.773], [7.602, 0.393, 9.605], [3.538, 6.222, 12.128], [7.175, 6.683, 11.697], [1.697, 2.71, 10.928], [6.264, 4.364, 6.014], [3.963, 6.519, 10.602], [10.123, 0.02, 9.468], [0.383, 5.58, 10.319], [4.898, 4.13, 8.686], [9.018, 2.177, 10.867], [6.743, 2.852, 5.564], [3.355, 4.049, 6.147], [0.847, 3.699, 11.981], [0.94, 9.397, 7.397], [4.732, 4.597, 5.459], [8.635, 9.6, 5.546], [7.451, 8.105, 9.436], [4.718, 9.605, 21.787], [8.389, 9.412, 17.794], [3.115, 9.274, 17.76], [8.69, 4.321, 19.905], [9.817, 4.12, 17.988], [7.487, 0.859, 23.547], [2.19, 9.604, 21.581], [0.947, 2.606, 23.169], [7.487, 7.862, 23.559], [0.25, 7.945, 16.374], [7.487, 4.354, 23.553], [5.044, 4.36, 23.596], [3.782, 2.599, 15.055], [5.044, 7.854, 23.598], [4.723, 2.608, 21.782], [5.822, 0.696, 16.207], [0.288, 2.319, 18.534], [1.018, 4.701, 18.961], [3.119, 0.934, 16.284], [3.0, 0.866, 19.684], [6.192, 2.606, 23.176], [9.966, 9.605, 21.79], [4.766, 4.333, 18.108], [8.879, 6.17, 17.926], [7.325, 2.688, 19.468], [5.045, 0.858, 23.598], [7.438, 6.114, 21.598], [6.191, 9.605, 23.179], [6.193, 4.459, 19.592], [3.48, 7.856, 19.944], [2.082, 9.446, 19.445], [0.942, 6.106, 23.172], [2.011, 2.778, 19.366], [4.366, 0.852, 17.792], [8.24, 0.856, 19.888], [3.604, 7.856, 22.067], [6.187, 6.107, 23.179], [6.028, 6.12, 17.714], [0.435, 9.936, 18.532], [8.851, 7.858, 22.08], [8.287, 2.764, 17.691], [7.437, 9.607, 21.594], [7.385, 6.106, 19.387], [4.721, 6.108, 21.779], [10.3, 4.36, 23.6], [0.974, 7.603, 19.347], [2.24, 7.859, 23.545], [5.569, 2.271, 18.642], [9.967, 6.11, 21.786], [2.294, 6.116, 19.503], [7.318, 9.514, 19.47], [2.442, 3.966, 14.651], [3.607, 4.357, 22.064], [4.893, 9.924, 14.128], [4.745, 3.192, 13.448], [2.194, 2.608, 21.581], [8.672, 7.893, 19.964], [2.241, 4.353, 23.538], [4.778, 7.884, 18.134], [3.609, 0.856, 22.064], [8.855, 4.358, 22.079], [10.3, 0.858, 23.598], [9.97, 2.61, 21.786], [0.946, 9.604, 23.171], [5.424, 8.499, 16.332], [8.858, 0.857, 22.076], [2.24, 0.854, 23.535], [5.495, 9.899, 18.713], [9.92, 8.108, 18.118], [2.191, 6.112, 21.585], [10.298, 7.854, 23.603], [7.443, 2.612, 21.592], [9.416, 10.005, 14.04], [7.259, 2.979, 15.439], [7.355, 9.271, 14.864], [2.021, 7.828, 12.794], [7.423, 7.019, 15.831], [2.811, 1.142, 13.837], [7.394, 5.378, 14.124], [10.572, 0.49, 15.886], [1.668, 9.852, 16.215], [1.461, 5.975, 15.643], [5.114, 2.912, 11.489], [7.927, 4.115, 9.594], [0.424, 2.458, 14.557], [2.411, 8.965, 14.488], [9.772, 0.79, 17.661], [7.797, 2.267, 12.329], [3.208, 4.415, 12.854], [3.439, 6.13, 17.835], [6.191, 7.737, 19.608], [3.182, 2.932, 17.84], [8.671, 1.839, 13.92], [5.095, 3.667, 16.272], [3.421, 4.378, 19.96], [10.271, 4.316, 16.128]]}, "run_times": ["melt and quench of 2 cells with the learned potential PET-MAD, 64 runs (168 atoms): 3,238 to 5,884 s each on 4 vCPUs (AMD EPYC, Intel Xeon).", "r²SCAN relaxation, 128 runs (168 atoms): 125 to 979 s each on 16 vCPUs (AMD EPYC, Intel Xeon).", "HSE06 single point, 4 runs (168 atoms): 448 to 914 s each on 16 vCPUs (AMD EPYC, Intel Xeon)."]}